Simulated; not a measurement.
{"formula": "CaH2", "space_group": "Pnma", "property": "point defect", "of": {"defect": "H vacancy", "site": ["H", "4c", 0.3557, 0.25, 0.4278]}, "method": {"name": "HSE06 supercell at one k-point, with the atoms held where r²SCAN left them after a search in PBEsol, and corrected for its size", "program": "VASP 6.6.1, with our DFT code for the band gap and the permittivities, and pydefect 0.10.1 for the correction", "known_error": "Seven anion vacancies' levels were 0.5 eV from measured ones on average."}, "notes": ["The remaining notes are on the crystal's structure and ground state.", "The gap in r²SCAN is typically 20 to 30% too narrow, by our tests."], "caution": "Some of these results are doubtful; see the notes after them.", "structure": {"cell": {"a": 5.888, "b": 3.555, "c": 6.759}, "sites": [["Ca", "4c", 0.2392, 0.25, 0.1111], ["H", "4c", 0.3557, 0.25, 0.4278], ["H", "4c", 0.4737, 0.25, 0.8238]], "relaxed_in": "r²SCAN", "starting_structure": "a measured one from the Crystallography Open Database"}, "values": {"host_band_gap_eV": 4.05, "stable_charges": [1, 0, -1], "further_charges_may_be_stable": true, "transition_levels": [{"charges": "+1/0", "above_valence_band_eV": 2.84, "below_conduction_band_eV": 1.22}, {"charges": "0/-1", "above_valence_band_eV": 4.0, "below_conduction_band_eV": 0.05}]}, "ground_state": {"method": "r²SCAN", "program": "our DFT code", "energy_above_hull_meV_per_atom": 0, "magnetic_order": "none"}, "notes_on_the_results": {"notes": ["Charges from +1 to −1 were calculated, in a supercell of 72 atoms whose images lie 9.6 Å apart. There, at one mean-value k-point, away from Γ, VASP relaxed seven defect structures with PBEsol, and then, with r²SCAN, the best at each charge that the defect held. A relaxation stops, often at its first step in the second functional, once it is predicted to gain under 4 meV more in the first or 8 meV in the second, and that gain is counted. One that runs out of steps may have up to 50 meV left. The size correction (after Kumagai and Oba) uses a static permittivity of 10.5 to 11.1 by axis. Of two sites it is on the one that is lowest at a charge of +1, by 0.02 eV in PBEsol. Its other charges were started only there, and on another site its levels may differ.", "VASP then ran HSE06 on three of the defect's structures and on the perfect cell, with the atoms held. Those are the states that were stable in r²SCAN or might become so, and the hybrid hasn't tested any other charge. The valence-band top is the perfect cell's highest level, moved by r²SCAN's step from its k-point to the true top, and the gap of 4.1 eV is HSE06's by our DFT code.", "As the Fermi level rises through the gap, the defect's charge seems to go from +1 to 0, then −1. (+1/0) lies 2.84 eV above the valence-band top and 1.22 eV below the conduction-band bottom. (0/−1) lies 4.00 eV above the valence-band top and 0.05 eV below the conduction-band bottom.", "Counting from the valence-band top, the study from r²SCAN's energies, in the same gap, has (+1/0) at 2.74 eV; (0/−1) at 3.97 eV.", "At a charge of +1, its 4 nearest Ca (at first 2.24 to 2.27 Å away) move about 0.15 Å outwards, and its 6 nearest H (at first 2.65 to 2.72 Å away) move about 0.15 Å inwards. At a charge of 0, with one unpaired electron and 85% of the atoms' spin on four Ca, its 4 nearest Ca (at first 2.24 to 2.27 Å away) move by under 0.05 Å on average, and its 6 nearest H (at first 2.65 to 2.72 Å away) move by under 0.05 Å on average. At a charge of −1, its 4 nearest Ca (at first 2.24 to 2.27 Å away) move about 0.05 Å inwards, and its 6 nearest H (at first 2.65 to 2.72 Å away) move about 0.05 Å outwards.", "The study in r²SCAN has these doubts, which the hybrid hasn't tested. A separate search, for the crystal's doping limits, found this defect lower, with a formation energy at the valence-band top of 4.02 eV at a charge of −1, though perhaps on another site. So a stable charge or a level may be missing or wrong here.", "The level (0/−1) lies so near the conduction-band bottom that the charge −1 may not be stable. HSE06 often makes so wide a gap too narrow, by a few tenths of an eV or, in the widest, by over 2 eV, so levels may lie further from one edge or both than is given, and one just inside the true gap may be missed.", "The remaining notes are on the crystal's structure and ground state.", "Only estimates put some other structures of this formula higher, so one may still be lower. They rest partly on a stored DFT result in VASP's r²SCAN, shifted by a fit to the scale of our DFT code's r²SCAN, and partly on a structure that a learned potential relaxed, and DFT didn't."]}, "run_times": {"this_property": ["Our DFT code, r²SCAN single point (12 atoms, 60 k-points): 5 s on 4 vCPUs (AMD EPYC).", "Our DFT code, HSE06 single point with band energies (12 atoms, 54 k-points, bands at 5 k-points): 27 s on 16 vCPUs (AMD EPYC).", "Our DFT code, r²SCAN single point with band energies (12 atoms, 160 k-points, bands at 4 k-points): 8 s on 4 vCPUs (AMD EPYC).", "Our DFT code, r²SCAN DFPT Γ-point phonons, permittivity and Born charges with their ground state (12 atoms, 60 k-points, further k-points of its own for the field's response): 12 s on 16 vCPUs (AMD EPYC).", "pydefect, finite-size charge corrections, 8 runs: 2 to 3 s each on 4 vCPUs (AMD EPYC), summing to 19 s.", "Its runs, timed or not, include those on the perfect crystal, and the semilocal search for the defect's structures."]}}